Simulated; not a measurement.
{"formula": "Cu5Zn", "space_group": "C2/m", "property": "electric field gradients and quadrupole couplings", "method": {"name": "r²SCAN", "program": "dft", "known_error": "In our tests on 74 crystals, 83 quadrupole couplings of various elements lay typically 10% from the measured ones, and within 25% four times in five, though small ones can be far off."}, "notes": ["The gradients are for atoms at rest. Vzz is the tensor's principal value of largest size. A coupling is the size of eQVzz/h, for the isotope's tabulated quadrupole moment Q (Stone, IAEA, INDC(NDS)-0833, 2021). A site's number counts its element's sites in the structure's order."], "caution": "Some of these results are doubtful; see the notes after them.", "values": {"sites": {"Cu1": {"Vzz_1e21_V_per_m2": 1.3, "asymmetry": 0.18, "Vzz_axis": "along c (towards a neighbouring Zn)", "isotope": "63Cu", "quadrupole_coupling_size_MHz": 6.92, "highest_NQR_line_MHz": 3.48}, "Cu2": {"Vzz_1e21_V_per_m2": 0.91, "asymmetry": 0.58, "Vzz_axis": "at 30° to its shortest bond (to Cu)", "isotope": "63Cu", "quadrupole_coupling_size_MHz": 4.87, "highest_NQR_line_MHz": 2.57}, "Cu3": {"Vzz_1e21_V_per_m2": 0.93, "asymmetry": 0.59, "Vzz_axis": "at 31° to its shortest bond (to Cu)", "isotope": "63Cu", "quadrupole_coupling_size_MHz": 4.92, "highest_NQR_line_MHz": 2.6}, "Zn": {"Vzz_1e21_V_per_m2": 1.23, "asymmetry": 0.09, "isotope": "67Zn", "quadrupole_coupling_size_MHz": 3.63, "highest_NQR_line_MHz": 1.09}}}, "structure": {"cell": {"a": 10.996, "b": 2.577, "c": 5.122, "beta": 103.41}, "sites": [["Cu", "2a", 0, 0, 0], ["Cu", "4i", 0.3325, 0, 0.1641], ["Cu", "4i", 0.3318, 0, 0.6681], ["Zn", "2c", 0, 0, 0.5]], "relaxed_in": "r²SCAN", "starting_structure": "a calculated one from the Alexandria database"}, "ground_state": {"method": "r²SCAN", "program": "dft", "energy_above_hull_meV_per_atom": 12, "magnetic_order": "none"}, "notes_on_the_results": {"notes": ["At Cu2, a coarser mesh of k-points changes the gradient by 8%.", "At Cu3, a coarser mesh of k-points changes the gradient by 7%.", "By Löwdin's projections, Cu1's d orbitals hold 9.81 electrons, and dxy + dx²−y² − (dxz + dyz)/2 − dz² is 0.00, with z along the axis of Vzz; Cu2's d orbitals hold 9.81 electrons, and dxy + dx²−y² − (dxz + dyz)/2 − dz² is 0.00, with z along the axis of Vzz; Cu3's d orbitals hold 9.81 electrons, and dxy + dx²−y² − (dxz + dyz)/2 − dz² is 0.00, with z along the axis of Vzz. These counts move charge from anions to cations, so they compare only between sites with like neighbours, and to about 0.03 electron. A positive imbalance makes Vzz more positive, but uneven p orbitals, which aren't counted, often outweigh it.", "At Zn, a coarser mesh of k-points may change the gradient by up to a quarter, or by 0.04 × 10²¹ V/m² where it is small.", "The remaining notes are on the crystal's structure and ground state.", "The crystal's relaxation began in space group P-1 with 6 atoms in the primitive cell, and ended within 0.03 Å of the higher symmetry of space group C2/m.", "Another structure of this formula, one from Alexandria in space group C2/m too but with its atoms arranged differently, lies 11 meV per atom below the crystal."]}, "run_times": {"this_property": ["r²SCAN single point with electric field gradients, 2 runs (6 atoms): 41 s (2,800 k-points) and 80 s (5,616 k-points) on 16 vCPUs (Intel Xeon).", "r²SCAN single point (6 atoms, 1,280 k-points): 46 s on 16 vCPUs (Intel Xeon).", "Together these used 45 vCPU-minutes."]}}